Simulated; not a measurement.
{"formula": "Sr2GaSbO6", "space_group": "I4/m", "property": "thermal expansion", "method": {"name": "the quasi-harmonic approximation to first order (Grüneisen's relation), by finite displacements in r²SCAN", "program": "The DFT code for the forces and stresses, with our own scripts for the phonons and their sums", "known_error": "In our test of r²SCAN on 31 insulators without moments, mostly simple and all bonded in three dimensions, the mean coefficient near 300 K was typically 9% from the measured one, and nine in ten were within 20%, while the seven whose axes were compared, all uniaxial, were typically 1 × 10⁻⁶/K off along an axis and 4 at worst, which a crystal that expands more may exceed."}, "notes": ["The phonons are frozen waves at 3 special wavevectors, in supercells of up to 40 atoms, with the crystal pulled and pushed by up to 0.8%.", "The modes and the stiffness are kept as at 0 K, so above 300 K a real crystal's coefficient usually rises further than these do.", "The full quasi-harmonic approximation, which lets the crystal soften as it swells, tends to overshoot in insulators. Here the full approximation takes each frequency as a straight line in the strain. In our test on seven cubic crystals, a fifth to a third of its rise over the first-order value came from that simplification.", "The listed modes are at the volume of 0 K, and their Grüneisen parameters are for pressure from all sides. A single mode's is less sure than a group's, above all at a low frequency.", "Left out are defects, melting and other changes of phase, and any anharmonicity beyond the modes' shift with strain.", "A mean coefficient is over the directions, and at one temperature unless a range is named. The bulk moduli are Reuss's bound. Those at 0 and 300 K are the static lattice's at those temperatures' volumes, so they have only the softening that comes from swelling. The modes are grouped by frequency, and their Grüneisen parameters are weighted by heat capacity. Those, the thermal pressures and any compliances are at the volume of 0 K with zero-point motion, and the mean coefficient is the thermal pressure over three times the modulus there.", "Wavevectors q are in the reciprocal axes of the conventional cell.", "The values leave out spin–orbit coupling.", "The remaining notes are on the crystal's structure and ground state.", "The gap in r²SCAN is typically 20 to 30% too narrow, by our tests."], "caution": "Some of these results are doubtful; see the notes after them.", "structure": {"cell": {"a": 5.535, "c": 7.961}, "sites": [["Sr", "4d", 0, 0.5, 0.25], ["Ga", "2a", 0, 0, 0], ["Sb", "2b", 0, 0, 0.5], ["O", "4e", 0, 0, 0.2513], ["O", "8h", 0.2151, 0.2847, 0]], "relaxed_in": "r²SCAN", "starting_structure": "a calculated one from the Materials Project"}, "values": {"mean_linear_expansion_at_300_K_1e-6_per_K": 9.7, "expansion_by_axis_at_300_K_1e-6_per_K": {"a": 14.9, "b": 14.9, "c": -0.8}, "thermal_pressure_by_axis_at_300_K_MPa_per_K": {"a": 5.4, "b": 5.4, "c": 3.5}, "compliances_at_0_K_per_TPa": {"S11 + S12": 4.04, "S13": -1.97, "S33": 5.89}, "mean_linear_expansion_by_temperature_1e-6_per_K": {"100 K": 4.9, "200 K": 8.1, "300 K": 9.7, "400 K": 10.5, "500 K": 11.0, "700 K": 11.4, "1000 K": 11.7, "1300 K": null}, "mean_linear_expansion_from_300_to_1000_K_1e-6_per_K": 11.2, "fully_quasi_harmonic_expansion_at_300_K_1e-6_per_K": 10.3, "mean_gruneisen_parameter_at_300_K": 1.76, "mean_frequency_by_third_of_the_modes_cm-1": {"lowest": 132, "middle": 268, "highest": 550}, "gruneisen_parameter_by_third_of_the_modes": {"lowest": 2.0, "middle": 1.6, "highest": 1.6}, "part_of_mean_expansion_by_third_of_the_modes_1e-6_per_K": {"lowest": 4.5, "middle": 3.2, "highest": 2.1}, "thermal_pressure_at_300_K_MPa_per_K": 4.8, "zero_point_swelling_percent_of_volume": 0.79, "volume_at_300_K_Å3_per_atom": 12.36, "density_at_300_K_g_per_cm3": 6.22, "static_bulk_modulus_GPa": 169, "bulk_modulus_at_0_K_GPa": 164, "bulk_modulus_at_300_K_GPa": 160, "heat_capacity_at_constant_pressure_at_300_K_J_per_K_mol_atoms": 20.4, "specific_heat_at_300_K_J_per_g_K": 0.441, "calculated_wavevectors": [{"at": "q = (0, 0, 1/2)", "percent_of_zone": 25.0, "modes_as_cm-1_and_gruneisen_parameter": [[73, 1.1], [73, 1.1], [112, 1.4], [121, 2.7], [121, 2.7], [130, 2.1], [145, 1.9], [145, 1.9], [159, 2.4], [159, 2.4], [169, 1.8], [207, 2.49], [243, 1.2], [253, 1.79], [253, 1.79], [278, 1.4], [278, 1.4], [291, 1.31], [328, 1.13], [328, 1.13], [385, 0.9], [385, 0.9], [426, 1.07], [450, 1.07], [496, 2.99], [564, 2.31], [646, 2.12], [646, 2.12], [725, 1.58], [772, 1.6]]}, {"at": "q = (1/2, 0, 0)", "percent_of_zone": 50.0, "modes_as_cm-1_and_gruneisen_parameter": [[84, 2.1], [92, 1.3], [112, 2.7], [122, 2.5], [122, 1.9], [130, 1.9], [151, 1.4], [170, 2.6], [171, 2.32], [177, 1.88], [184, 2.31], [211, 2.22], [241, 1.56], [252, 1.65], [255, 2.17], [267, 1.63], [295, 1.26], [313, 1.11], [325, 0.99], [326, 0.83], [372, 1.03], [376, 1.05], [434, 0.92], [445, 0.99], [542, 2.47], [584, 2.4], [593, 2.26], [638, 2.0], [742, 1.68], [771, 1.6]]}, {"at": "q = (1/2, 1/2, 1/2)", "percent_of_zone": 25.0, "modes_as_cm-1_and_gruneisen_parameter": [[107, 2.5], [109, 2.4], [110, 2.2], [110, 2.2], [127, 1.8], [132, 2.7], [163, 1.0], [163, 1.0], [175, 2.19], [175, 2.19], [199, 2.29], [222, 2.12], [247, 2.19], [247, 2.19], [282, 1.46], [284, 1.28], [284, 1.28], [306, 1.42], [326, 0.97], [352, 0.81], [361, 1.02], [361, 1.02], [447, 0.95], [447, 0.95], [554, 2.42], [560, 2.3], [644, 2.14], [644, 2.14], [733, 1.64], [757, 1.59]]}]}, "measured": ["Measured: density 6.22 g/cm³ (tetragonal)."], "ground_state": {"method": "r²SCAN", "program": "dft", "energy_above_hull_meV_per_atom": 0, "magnetic_order": "none"}, "notes_on_the_results": {"notes": ["As a check, a set that samples the zone more coarsely (one special wavevector, in a supercell of 20 atoms) gives a mean coefficient of 10.1 × 10⁻⁶/K and a mean Grüneisen parameter of 1.83, both at 300 K. Along an axis the two sets' coefficients differ by up to 0.4 × 10⁻⁶/K. Both sets were chosen from the lattice alone, since none of the learned potentials could guide the choice.", "By 1300 K its length along an axis has changed by over 1.7%, beyond which this first-order theory isn't trusted. At face value, and if the crystal stays solid, its mean coefficient is 11.8 × 10⁻⁶/K at 1300 K, which isn't counted as a result.", "In the coarser set of wavevectors, the Grüneisen parameters of the groups of modes differ by up to 0.32, and their mean frequencies by up to 1%.", "No mode at these wavevectors has a negative Grüneisen parameter.", "In DFT the crystal has no imaginary mode at the wavevectors that were calculated for these numbers, at the volume that it has at rest. But in the learned potentials PET-OMAD, PET-MAD and PET-OMat, which relax the structure in place of DFT, the crystal has imaginary modes of 25i and 34i cm⁻¹ at rest or under a slight strain in PET-OMAD and PET-OMat, and has modes that are very soft or change very steeply with strain in PET-MAD. None of the distortions that DFT tried, which a separate search in learned potentials chose and which were frozen in with nothing relaxed, lowers its energy by as much as 0.3 meV per atom. If it has a very soft mode after all, so few wavevectors miss what that adds.", "A separate calculation of its harmonic spectrum, by frozen waves, found no imaginary mode at its own wavevectors."]}, "run_times": {"this_property": ["The learned potential PET-OMAD, relaxation, and quasi-harmonic phonons in supercells (10-atom unit cell): 87 s on 4 vCPUs (AMD EPYC).", "The learned potential PET-MAD, relaxation, and quasi-harmonic phonons in supercells (10-atom unit cell): 2.3 min on 4 vCPUs (AMD EPYC).", "The learned potential PET-OMat, relaxation, and quasi-harmonic phonons in supercells (10-atom unit cell): 66 s on 4 vCPUs (Intel Xeon).", "The learned potential PET-MAD, search for soft phonons and shears in small supercells, with nothing relaxed (10-atom unit cell, 4 irreducible q-points): 27 s on 4 vCPUs (Intel Xeon).", "The learned potential PET-OMat, search for soft phonons and shears in small supercells, with nothing relaxed (10-atom unit cell, 4 irreducible q-points): 19 s on 4 vCPUs (Intel Xeon).", "r²SCAN single point, 137 runs: from 7 s (20 atoms, 150 k-points) to 74 s (40 atoms, 48 k-points) on 16 vCPUs, summing to 43 min.", "r²SCAN single point, 17 runs (10 atoms): from 6 s (6×6×6 k-mesh) to 12 s (300 k-points) on 4 vCPUs (AMD EPYC), summing to 2.2 min.", "r²SCAN single point, 2 runs (20 atoms): 12 s (168 k-points) and 19 s (150 k-points) on 16 vCPUs (AMD EPYC).", "Together these used 12 vCPU-hours."]}}